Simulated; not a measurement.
{"series": "A free film of polar orthorhombic (Pca2₁) HfO2 with (110) faces, at its crystal's own lattice, bare", "what_changes": "the thickness", "about": "These values are gathered from the members' own records, and the series may have further members that aren't given here. A pair of members is compared in the methods that have both. The methods disagree on it if two put it in opposite orders, each by more than any stated margin, and it's otherwise too close to tell if one is within that margin. Signs are counted likewise. A percentage is null where the mean size is within the margin. Agreement between methods doesn't show that they're right.", "quantities": [{"quantity": "the mean surface energy of its two faces, in J/m²", "methods_and_checks": ["Single points, in VASP unless another code is named, on r²SCAN+rVV10 structures that the learned potential PET-MAD searched, at 0 K with static nuclei. One-shot HSE06 is HSE06's energy and levels on r²SCAN+rVV10's orbitals, without self-consistency. r²SCAN+rVV10's bare surface energies, as means over Wulff shapes, against 17 measured on oxides, nearly all by calorimetry on powders: 28% off on average (our mark is 25%), and 7 are too large in size; the changes between them are 79% off (mark 50%), and 37 of 49 go the right way. This missed our marks. The measurements disagree too: monoclinic ZrO2 has 3.45 J/m² by its heat of solution (Radha et al., 2009), and 1.93 by that of adsorbing water (Drazin and Castro, 2015). r²SCAN+rVV10's shifts of the outer atoms, against 18 from diffraction on TiO2, Al2O3, MgO and ZnO: 64% off on average (our mark is 40%), and 12 are too large in size; 16 of 18 have the right sign. This missed our marks. A search with twice the effort, from another seed, found a lower form, by over 0.02 J/m², in 0 of 40 bare films that keep their phase. The largest gain was 0.00 J/m², or 0% of their mean surface energy. The records give the forms so found, but a film with no such start may have missed as much."], "members": [{"member": "3 layers", "note": "A film that we count as having left this phase is 0.30 J/m² lower in r²SCAN+rVV10. Any faces with which it leaves its phase are passed over, so its faces needn't be those that it has at other thicknesses. Its cut leaves two unlike faces.", "r²SCAN+rVV10": 2.271, "r²SCAN": 2.03, "PBEsol": 1.902, "LDA": 2.126, "one-shot HSE06": 1.883, "HSE06": 1.877}, {"member": "4 layers", "note": "A film that we count as having left this phase is 0.04 J/m² lower in r²SCAN+rVV10.", "r²SCAN+rVV10": 1.987, "r²SCAN": 1.743, "PBEsol": 1.602, "LDA": 1.794, "one-shot HSE06": 1.591, "HSE06": 1.584}, {"member": "5 layers", "note": "Its cut leaves two unlike faces.", "r²SCAN+rVV10": 2.179, "r²SCAN": 1.926, "PBEsol": 1.798, "LDA": 2.024, "one-shot HSE06": 1.776, "HSE06": 1.769}, {"member": "6 layers", "r²SCAN+rVV10": 2.055, "r²SCAN": 1.806, "PBEsol": 1.665, "LDA": 1.856, "one-shot HSE06": 1.656, "HSE06": 1.648}, {"member": "7 layers", "note": "Its cut leaves two unlike faces.", "r²SCAN+rVV10": 2.16, "r²SCAN": 1.903, "PBEsol": 1.775, "LDA": 2.0, "one-shot HSE06": 1.754, "HSE06": 1.747}, {"member": "8 layers", "r²SCAN+rVV10": 2.073, "r²SCAN": 1.823, "PBEsol": 1.682, "LDA": 1.873, "one-shot HSE06": 1.672, "HSE06": 1.665}, {"member": "10 layers", "r²SCAN+rVV10": 2.077, "r²SCAN": 1.826, "PBEsol": 1.685, "LDA": 1.875, "one-shot HSE06": 1.675, "PBEsol in Quantum ESPRESSO": 1.674}, {"member": "12 layers", "r²SCAN+rVV10": 2.078, "r²SCAN": 1.825, "PBEsol": 1.685, "LDA": 1.878, "one-shot HSE06": 1.673}, {"member": "16 layers", "r²SCAN+rVV10": 2.077, "r²SCAN": 1.826, "PBEsol": 1.684, "LDA": 1.87, "one-shot HSE06": 1.674}], "agreement": {"margin": 0.02, "all methods": {"on_each_member's_sign": {"agree": 9, "disagree": 0}, "on_each_pair's_order": {"agree": 25, "disagree": 0, "too_close_to_tell": 11}}, "r²SCAN against r²SCAN+rVV10": {"on_each_member's_sign": {"agree": 9, "disagree": 0}, "on_each_pair's_order": {"agree": 25, "disagree": 0, "too_close_to_tell": 11}, "mean_difference": -0.25, "mean_absolute_difference_as_percent_of_the_mean_size": 11.9, "mean_absolute_difference_in_changes_between_members_as_percent_of_their_mean_size": 5.9}, "PBEsol against r²SCAN+rVV10": {"on_each_member's_sign": {"agree": 9, "disagree": 0}, "on_each_pair's_order": {"agree": 25, "disagree": 0, "too_close_to_tell": 11}, "mean_difference": -0.387, "mean_absolute_difference_as_percent_of_the_mean_size": 18.4, "mean_absolute_difference_in_changes_between_members_as_percent_of_their_mean_size": 9.0}, "LDA against r²SCAN+rVV10": {"on_each_member's_sign": {"agree": 9, "disagree": 0}, "on_each_pair's_order": {"agree": 26, "disagree": 0, "too_close_to_tell": 10}, "mean_difference": -0.185, "mean_absolute_difference_as_percent_of_the_mean_size": 8.8, "mean_absolute_difference_in_changes_between_members_as_percent_of_their_mean_size": 28.3}, "one-shot HSE06 against r²SCAN+rVV10": {"on_each_member's_sign": {"agree": 9, "disagree": 0}, "on_each_pair's_order": {"agree": 25, "disagree": 0, "too_close_to_tell": 11}, "mean_difference": -0.4, "mean_absolute_difference_as_percent_of_the_mean_size": 19.0, "mean_absolute_difference_in_changes_between_members_as_percent_of_their_mean_size": 6.5}, "HSE06 against r²SCAN+rVV10": {"on_each_member's_sign": {"agree": 6, "disagree": 0}, "on_each_pair's_order": {"agree": 13, "disagree": 0, "too_close_to_tell": 2}, "mean_difference": -0.406, "mean_absolute_difference_as_percent_of_the_mean_size": 19.1, "mean_absolute_difference_in_changes_between_members_as_percent_of_their_mean_size": 6.2}}}, {"quantity": "the film's energy over the compound's usual crystal, in meV per cation", "methods_and_checks": ["Single points, in VASP unless another code is named, on r²SCAN+rVV10 structures that the learned potential PET-MAD searched, at 0 K with static nuclei. One-shot HSE06 is HSE06's energy and levels on r²SCAN+rVV10's orbitals, without self-consistency. r²SCAN+rVV10's bare surface energies, as means over Wulff shapes, against 17 measured on oxides, nearly all by calorimetry on powders: 28% off on average (our mark is 25%), and 7 are too large in size; the changes between them are 79% off (mark 50%), and 37 of 49 go the right way. This missed our marks. The measurements disagree too: monoclinic ZrO2 has 3.45 J/m² by its heat of solution (Radha et al., 2009), and 1.93 by that of adsorbing water (Drazin and Castro, 2015). r²SCAN+rVV10's shifts of the outer atoms, against 18 from diffraction on TiO2, Al2O3, MgO and ZnO: 64% off on average (our mark is 40%), and 12 are too large in size; 16 of 18 have the right sign. This missed our marks. A search with twice the effort, from another seed, found a lower form, by over 0.02 J/m², in 0 of 40 bare films that keep their phase. The largest gain was 0.00 J/m², or 0% of their mean surface energy. The records give the forms so found, but a film with no such start may have missed as much."], "members": [{"member": "3 layers", "note": "A film that we count as having left this phase is 0.30 J/m² lower in r²SCAN+rVV10. Any faces with which it leaves its phase are passed over, so its faces needn't be those that it has at other thicknesses. Its cut leaves two unlike faces.", "r²SCAN+rVV10": 1768.3, "r²SCAN": 1602.9, "PBEsol": 1503.4, "LDA": 1662.7, "one-shot HSE06": 1501.4, "HSE06": 1496.9}, {"member": "4 layers", "note": "A film that we count as having left this phase is 0.04 J/m² lower in r²SCAN+rVV10.", "r²SCAN+rVV10": 1175.9, "r²SCAN": 1054.2, "PBEsol": 972.1, "LDA": 1070.1, "one-shot HSE06": 977.6, "HSE06": 974.1}, {"member": "5 layers", "note": "Its cut leaves two unlike faces.", "r²SCAN+rVV10": 1037.3, "r²SCAN": 938.6, "PBEsol": 879.0, "LDA": 970.4, "one-shot HSE06": 880.7, "HSE06": 878.1}, {"member": "6 layers", "r²SCAN+rVV10": 824.7, "r²SCAN": 747.0, "PBEsol": 691.9, "LDA": 753.0, "one-shot HSE06": 700.2, "HSE06": 698.1}, {"member": "7 layers", "note": "Its cut leaves two unlike faces.", "r²SCAN+rVV10": 747.6, "r²SCAN": 680.8, "PBEsol": 637.6, "LDA": 699.3, "one-shot HSE06": 642.4, "HSE06": 640.7}, {"member": "8 layers", "r²SCAN+rVV10": 635.0, "r²SCAN": 580.5, "PBEsol": 538.8, "LDA": 581.8, "one-shot HSE06": 547.8, "HSE06": 546.4}, {"member": "10 layers", "r²SCAN+rVV10": 517.9, "r²SCAN": 477.5, "PBEsol": 443.7, "LDA": 475.6, "one-shot HSE06": 453.3}, {"member": "12 layers", "r²SCAN+rVV10": 439.0, "r²SCAN": 407.9, "PBEsol": 379.7, "LDA": 405.0, "one-shot HSE06": 389.4}, {"member": "16 layers", "r²SCAN+rVV10": 340.3, "r²SCAN": 321.5, "PBEsol": 299.6, "LDA": 314.7, "one-shot HSE06": 310.2}], "agreement": {"margin": 3.0, "all methods": {"on_each_member's_sign": {"agree": 9, "disagree": 0}, "on_each_pair's_order": {"agree": 36, "disagree": 0}}, "r²SCAN against r²SCAN+rVV10": {"on_each_member's_sign": {"agree": 9, "disagree": 0}, "on_each_pair's_order": {"agree": 36, "disagree": 0}, "mean_difference": -75.0, "mean_absolute_difference_as_percent_of_the_mean_size": 9.0, "mean_absolute_difference_in_changes_between_members_as_percent_of_their_mean_size": 10.9}, "PBEsol against r²SCAN+rVV10": {"on_each_member's_sign": {"agree": 9, "disagree": 0}, "on_each_pair's_order": {"agree": 36, "disagree": 0}, "mean_difference": -127.0, "mean_absolute_difference_as_percent_of_the_mean_size": 15.2, "mean_absolute_difference_in_changes_between_members_as_percent_of_their_mean_size": 16.8}, "LDA against r²SCAN+rVV10": {"on_each_member's_sign": {"agree": 9, "disagree": 0}, "on_each_pair's_order": {"agree": 36, "disagree": 0}, "mean_difference": -61.5, "mean_absolute_difference_as_percent_of_the_mean_size": 7.4, "mean_absolute_difference_in_changes_between_members_as_percent_of_their_mean_size": 6.7}, "one-shot HSE06 against r²SCAN+rVV10": {"on_each_member's_sign": {"agree": 9, "disagree": 0}, "on_each_pair's_order": {"agree": 36, "disagree": 0}, "mean_difference": -120.0, "mean_absolute_difference_as_percent_of_the_mean_size": 14.5, "mean_absolute_difference_in_changes_between_members_as_percent_of_their_mean_size": 17.6}, "HSE06 against r²SCAN+rVV10": {"on_each_member's_sign": {"agree": 6, "disagree": 0}, "on_each_pair's_order": {"agree": 15, "disagree": 0}, "mean_difference": -159.0, "mean_absolute_difference_as_percent_of_the_mean_size": 15.4, "mean_absolute_difference_in_changes_between_members_as_percent_of_their_mean_size": 17.2}}}, {"quantity": "the film's gap, in eV", "methods_and_checks": ["Single points, in VASP unless another code is named, on r²SCAN+rVV10 structures that the learned potential PET-MAD searched, at 0 K with static nuclei. One-shot HSE06 is HSE06's energy and levels on r²SCAN+rVV10's orbitals, without self-consistency. The crystals' ionisation energies in HSE06, one-shot or self-consistent, against 9 from photoemission on oxides and GaN: 7% off on average (our mark is 10%), and 3 are too large in size; the changes between them are 71% off (mark 50%), and 24 of 27 go the right way. This missed our marks. A search with twice the effort, from another seed, found a lower form, by over 0.02 J/m², in 0 of 40 bare films that keep their phase. The largest gain was 0.00 J/m², or 0% of their mean surface energy. The records give the forms so found, but a film with no such start may have missed as much. One-shot gaps are wider than self-consistent ones by 10% in TiO2, 32% in CeO2, and within 5% of them in our other compounds that had both."], "members": [{"member": "3 layers", "note": "A film that we count as having left this phase is 0.30 J/m² lower in r²SCAN+rVV10. Any faces with which it leaves its phase are passed over, so its faces needn't be those that it has at other thicknesses. Its cut leaves two unlike faces.", "r²SCAN+rVV10": 3.23, "one-shot HSE06": 4.19, "HSE06": 4.08}, {"member": "4 layers", "note": "A film that we count as having left this phase is 0.04 J/m² lower in r²SCAN+rVV10.", "r²SCAN+rVV10": 4.3, "one-shot HSE06": 5.27, "HSE06": 5.16}, {"member": "5 layers", "note": "Its cut leaves two unlike faces.", "r²SCAN+rVV10": 3.66, "one-shot HSE06": 4.66, "HSE06": 4.53}, {"member": "6 layers", "r²SCAN+rVV10": 4.26, "one-shot HSE06": 5.23, "HSE06": 5.12}, {"member": "7 layers", "note": "Its cut leaves two unlike faces.", "r²SCAN+rVV10": 3.72, "one-shot HSE06": 4.75, "HSE06": 4.62}, {"member": "8 layers", "r²SCAN+rVV10": 4.24, "one-shot HSE06": 5.22, "HSE06": 5.1}, {"member": "10 layers", "r²SCAN+rVV10": 4.25, "one-shot HSE06": 5.22}, {"member": "12 layers", "r²SCAN+rVV10": 4.25, "one-shot HSE06": 5.22}, {"member": "16 layers", "r²SCAN+rVV10": 4.25, "one-shot HSE06": 5.22}], "agreement": {"margin": 0.05, "all methods": {"on_each_member's_sign": {"agree": 9, "disagree": 0}, "on_each_pair's_order": {"agree": 21, "disagree": 0, "too_close_to_tell": 15}}, "one-shot HSE06 against r²SCAN+rVV10": {"on_each_member's_sign": {"agree": 9, "disagree": 0}, "on_each_pair's_order": {"agree": 21, "disagree": 0, "too_close_to_tell": 15}, "mean_difference": 0.98, "mean_absolute_difference_as_percent_of_the_mean_size": 24.4, "mean_absolute_difference_in_changes_between_members_as_percent_of_their_mean_size": 5.5}, "HSE06 against r²SCAN+rVV10": {"on_each_member's_sign": {"agree": 6, "disagree": 0}, "on_each_pair's_order": {"agree": 13, "disagree": 0, "too_close_to_tell": 2}, "mean_difference": 0.867, "mean_absolute_difference_as_percent_of_the_mean_size": 22.2, "mean_absolute_difference_in_changes_between_members_as_percent_of_their_mean_size": 3.7}}}, {"quantity": "the crystal's ionisation energy through the film's faces, as their mean, in eV", "methods_and_checks": ["Single points, in VASP unless another code is named, on r²SCAN+rVV10 structures that the learned potential PET-MAD searched, at 0 K with static nuclei. One-shot HSE06 is HSE06's energy and levels on r²SCAN+rVV10's orbitals, without self-consistency. The crystals' ionisation energies in HSE06, one-shot or self-consistent, against 9 from photoemission on oxides and GaN: 7% off on average (our mark is 10%), and 3 are too large in size; the changes between them are 71% off (mark 50%), and 24 of 27 go the right way. This missed our marks. A search with twice the effort, from another seed, found a lower form, by over 0.02 J/m², in 0 of 40 bare films that keep their phase. The largest gain was 0.00 J/m², or 0% of their mean surface energy. The records give the forms so found, but a film with no such start may have missed as much. One-shot gaps are wider than self-consistent ones by 10% in TiO2, 32% in CeO2, and within 5% of them in our other compounds that had both."], "members": [{"member": "3 layers", "note": "A film that we count as having left this phase is 0.30 J/m² lower in r²SCAN+rVV10. Any faces with which it leaves its phase are passed over, so its faces needn't be those that it has at other thicknesses. Its cut leaves two unlike faces.", "r²SCAN+rVV10": 5.95, "one-shot HSE06": 6.7, "HSE06": 6.62}, {"member": "4 layers", "note": "A film that we count as having left this phase is 0.04 J/m² lower in r²SCAN+rVV10.", "r²SCAN+rVV10": 6.25, "one-shot HSE06": 7.0, "HSE06": 6.94}, {"member": "5 layers", "note": "Its cut leaves two unlike faces.", "r²SCAN+rVV10": 6.3, "one-shot HSE06": 7.05, "HSE06": 6.98}, {"member": "6 layers", "r²SCAN+rVV10": 6.25, "one-shot HSE06": 7.01, "HSE06": 6.93}, {"member": "7 layers", "note": "Its cut leaves two unlike faces.", "r²SCAN+rVV10": 6.31, "one-shot HSE06": 7.06, "HSE06": 6.99}, {"member": "8 layers", "r²SCAN+rVV10": 6.24, "one-shot HSE06": 6.99, "HSE06": 6.92}, {"member": "10 layers", "r²SCAN+rVV10": 6.25, "one-shot HSE06": 7.0}, {"member": "12 layers", "r²SCAN+rVV10": 6.26, "one-shot HSE06": 7.01}, {"member": "16 layers", "r²SCAN+rVV10": 6.23, "one-shot HSE06": 6.99}], "agreement": {"margin": 0.05, "all methods": {"on_each_member's_sign": {"agree": 9, "disagree": 0}, "on_each_pair's_order": {"agree": 13, "disagree": 0, "too_close_to_tell": 23}}, "one-shot HSE06 against r²SCAN+rVV10": {"on_each_member's_sign": {"agree": 9, "disagree": 0}, "on_each_pair's_order": {"agree": 14, "disagree": 0, "too_close_to_tell": 22}, "mean_difference": 0.752, "mean_absolute_difference_as_percent_of_the_mean_size": 12.1, "mean_absolute_difference_in_changes_between_members_as_percent_of_their_mean_size": 4.1}, "HSE06 against r²SCAN+rVV10": {"on_each_member's_sign": {"agree": 6, "disagree": 0}, "on_each_pair's_order": {"agree": 8, "disagree": 0, "too_close_to_tell": 7}, "mean_difference": 0.68, "mean_absolute_difference_as_percent_of_the_mean_size": 10.9, "mean_absolute_difference_in_changes_between_members_as_percent_of_their_mean_size": 5.1}}}, {"quantity": "the mean surface stress, in N/m", "methods_and_checks": ["Single points, in VASP unless another code is named, on r²SCAN+rVV10 structures that the learned potential PET-MAD searched, at 0 K with static nuclei. One-shot HSE06 is HSE06's energy and levels on r²SCAN+rVV10's orbitals, without self-consistency. It hasn't been checked against measurements. A search with twice the effort, from another seed, found a lower form, by over 0.02 J/m², in 0 of 40 bare films that keep their phase. The largest gain was 0.00 J/m², or 0% of their mean surface energy. The records give the forms so found, but a film with no such start may have missed as much."], "members": [{"member": "3 layers", "note": "A film that we count as having left this phase is 0.30 J/m² lower in r²SCAN+rVV10. Any faces with which it leaves its phase are passed over, so its faces needn't be those that it has at other thicknesses. Its cut leaves two unlike faces.", "r²SCAN+rVV10": 1.01}, {"member": "4 layers", "note": "A film that we count as having left this phase is 0.04 J/m² lower in r²SCAN+rVV10.", "r²SCAN+rVV10": -1.06}, {"member": "5 layers", "note": "Its cut leaves two unlike faces.", "r²SCAN+rVV10": 0.96}, {"member": "6 layers", "r²SCAN+rVV10": -1.04}, {"member": "7 layers", "note": "Its cut leaves two unlike faces.", "r²SCAN+rVV10": 0.93}, {"member": "8 layers", "r²SCAN+rVV10": -0.97}, {"member": "10 layers", "r²SCAN+rVV10": -0.97}, {"member": "12 layers", "r²SCAN+rVV10": -0.89}, {"member": "16 layers", "r²SCAN+rVV10": -1.07}]}, {"quantity": "the polar shift in the film's middle, as a percentage of the crystal's", "methods_and_checks": ["Single points, in VASP unless another code is named, on r²SCAN+rVV10 structures that the learned potential PET-MAD searched, at 0 K with static nuclei. One-shot HSE06 is HSE06's energy and levels on r²SCAN+rVV10's orbitals, without self-consistency. It hasn't been checked against measurements. A search with twice the effort, from another seed, found a lower form, by over 0.02 J/m², in 0 of 40 bare films that keep their phase. The largest gain was 0.00 J/m², or 0% of their mean surface energy. The records give the forms so found, but a film with no such start may have missed as much."], "members": [{"member": "3 layers", "note": "A film that we count as having left this phase is 0.30 J/m² lower in r²SCAN+rVV10. Any faces with which it leaves its phase are passed over, so its faces needn't be those that it has at other thicknesses. Its cut leaves two unlike faces.", "r²SCAN+rVV10": 107.0}, {"member": "4 layers", "note": "A film that we count as having left this phase is 0.04 J/m² lower in r²SCAN+rVV10.", "r²SCAN+rVV10": 88.0}, {"member": "5 layers", "note": "Its cut leaves two unlike faces.", "r²SCAN+rVV10": 94.0}, {"member": "6 layers", "r²SCAN+rVV10": 96.0}, {"member": "7 layers", "note": "Its cut leaves two unlike faces.", "r²SCAN+rVV10": 99.0}, {"member": "8 layers", "r²SCAN+rVV10": 98.0}, {"member": "10 layers", "r²SCAN+rVV10": 100.0}, {"member": "12 layers", "r²SCAN+rVV10": 100.0}, {"member": "16 layers", "r²SCAN+rVV10": 100.0}]}]}